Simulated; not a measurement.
{"material": "Fm-3m NdSb(100) on R-3m Bi(01-15)", "family": "joints between two conductors", "design": {"substrate": "Bi", "film": "NdSb", "fit": 1}, "method": "One abrupt interface between two stoichiometric slabs in vacuum, at 0 K, with the film strained to the substrate. Indices are on the axes of each space group's standard setting. Each crystal was relaxed beforehand in r²SCAN+rVV10 in VASP. The learned potential PET-MAD ranked its faces and endings, and with D3 chose the arrangement, and but for magnetic metals and some other magnets set the film's thinning and inner displacements and each slab's far face, which DFT holds as they are. r²SCAN+rVV10 in our DFT code (PAW, 480 eV, dipole correction) relaxed up to 6 Å on each side of the interface, and the same atoms of each slab alone, for up to three pairs of endings. The values are those of the pair with the highest work of separation less the cost of its two cuts, which is the potential's less what the bare slabs gain in DFT.", "check_against_measurements": {"summary": "The works were compared with published values for 30 pairs. The 6 pairs of solid elements, whose values rest on estimated surface energies, were 0.27 J/m² off (root mean square), but the 24 of a metal on a carbide, nitride or boride, mostly measured as liquid drops and then raised by 28% (the median by which the solid metals' calculated surface energies exceed their liquids' measured surface tensions), were 1.3 J/m² too high on average, and their differences hardly beat predicting none (1.15 against 1.26 J/m²). The work functions of 41 faces, nearly all of elements, were 0.31 eV off, and 0.11 eV too low on average. Works between other compounds, and the distance, are unchecked. About a fifth of the library was added after this comparison: most of its magnets, ordered alloys and semimetals, every crystal of over 24 atoms, and those with Pr, Nd or a noble gas.", "properties": {"work of separation": {"bar": "missed, with an error in a change of 1.18 J/m², against a bar of 0.45 and 1.44 for predicting no change", "least_change_taken_as_resolved": "1.45 J/m²"}, "contact potential": {"bar": "missed, with an error in a change of 0.41 eV, against a bar of 0.30 and 0.82 for predicting no change", "least_change_taken_as_resolved": "0.45 eV"}}}, "warnings": ["The 4f electrons of Nd are held in the core, as for a trivalent atom, by pslibrary's PAW files with an added f projector that was set by agreement with VASP.", "Nothing tests how far the two crystals would react in time, or whether this interface could be grown. Other faces, endings or oxygen contents can give very different values."], "caution": "Some of these results are doubtful; see the notes after them.", "substrate": {"formula": "Bi", "space_group": "R-3m", "lattice_lengths_A": [4.524, 4.524, 12.052], "face": "(01-15)", "cells_in_the_ending": 1, "outer_planes_before_relaxing": "Bi, Bi at 0.7 Å, Bi at 2.1 Å, Bi at 2.7 Å", "bare_work_function_eV": 3.96}, "film": {"formula": "NdSb", "space_group": "Fm-3m", "lattice_lengths_A": [6.386, 6.386, 6.386], "face": "(100)", "cells_in_the_ending": 1, "outer_planes_before_relaxing": "NdSb, NdSb at 3.2 Å", "on_the_relaxed_bare_face": "each element's outermost atom lies at a depth of 0.0 Å for Sb and 0.2 Å for Nd", "note": "The lattice lengths are the unstrained crystal's, and the bare levels the strained film's.", "bare_work_function_eV": 3.99}, "fit": "7 cells of NdSb(100) on 4 of Bi(01-15), with [01-3] along [3-411], in 138.7 Å² and 104 atoms; the film is strained by +1.6% and −4.3% in the plane and +0.4% along its normal", "values": {"work_of_separation_J_per_m2": 0.51, "shortest_distance_across_A": 3.21, "contact_potential_eV": 0.02}, "standard_errors": {}, "definitions": {"work_of_separation_J_per_m2": "The energy to part the interface into two relaxed slabs, with the film still strained.", "shortest_distance_across_A": "The shortest distance between an atom of the substrate and one of the film.", "contact_potential_eV": "The film's work function less the substrate's, on the bare faces that join."}, "search": ["the learned potential PET-MAD, with D3's dispersion, relaxed 32 placings, and has a work of separation of 0.54 J/m² for this one", "Bi ends, before relaxing and in one cell of its face, in Bi, Bi at 0.7 Å, Bi at 2.1 Å, Bi at 2.7 Å", "NdSb ends, before relaxing and in one cell of its face, in NdSb, NdSb at 3.2 Å", "the potential has no spin, and was given La in place of Nd"], "other_endings": [], "bonding": "shortest distance across 3.21 Å (Sb–Bi, the film's atom first); contacts within 1.17 times their covalent radii and 0.7 Å of both atoms' shortest: Sb–Bi 1.4 per nm² at 3.21–3.31 Å, Nd–Bi 5.8 per nm² at 3.30–4.03 Å", "structure": {"cell_A": [[-6.786, 7.666, 0.0], [-11.309, -7.666, 0.0], [0.0, 0.0, 38.4]], "symbols": "Bi Bi Bi Bi Bi Bi Bi Bi Bi Bi Bi Bi Bi Bi Bi Bi Bi Bi Bi Bi Bi Bi Bi Bi Bi Bi Bi Bi Bi Bi Bi Bi Bi Bi Bi Bi Bi Bi Bi Bi Bi Bi Bi Bi Bi Bi Bi Bi Nd Sb Nd Sb Nd Sb Nd Sb Nd Sb Nd Sb Nd Sb Nd Sb Nd Sb Nd Sb Nd Sb Nd Sb Nd Sb Nd Sb Nd Sb Nd Sb Nd Sb Nd Sb Nd Sb Nd Sb Nd Sb Nd Sb Nd Sb Nd Sb Nd Sb Nd Sb Nd Sb Nd Sb", "substrate_atoms": 48, "positions_from_the_learned_potential_A": [[-6.79, -4.13, 7.51], [-11.32, 1.68, 8.34], [-4.53, -0.91, 9.45], [-6.8, -2.79, 10.22], [-11.32, 2.37, 11.4], [-13.58, 0.45, 12.17], [-6.78, -1.87, 13.67], [-11.31, 3.94, 14.56], [-13.54, 1.37, 15.4], [-6.8, -0.45, 16.36], [-4.53, -2.89, 17.57], [-13.54, 2.77, 18.11], [-9.06, 3.53, 7.51], [-6.79, 1.68, 8.34], [-6.8, 6.76, 9.45], [-9.06, 4.88, 10.22], [-6.79, 2.37, 11.4], [-9.05, 0.45, 12.17], [-9.04, 5.75, 13.65], [-6.75, 3.91, 14.55], [-9.04, 1.4, 15.45], [-2.23, -0.45, 16.32], [-6.8, 4.88, 17.52], [-8.97, 2.85, 18.1], [-4.53, 3.53, 7.51], [-2.27, 1.68, 8.34], [-13.58, -0.91, 9.45], [-4.53, 4.88, 10.22], [-2.27, 2.37, 11.4], [-4.53, 0.45, 12.17], [-15.8, -1.9, 13.66], [-13.54, -3.79, 14.51], [-4.54, 1.37, 15.44], [-15.8, -0.44, 16.33], [-13.56, -2.89, 17.51], [-4.47, 2.8, 18.15], [-11.32, -4.13, 7.51], [-9.06, -5.98, 8.34], [-9.06, -0.91, 9.45], [-11.32, -2.79, 10.22], [-9.05, -5.3, 11.4], [-11.32, -7.22, 12.17], [-11.29, -1.88, 13.66], [-9.04, -3.76, 14.51], [-11.29, -6.31, 15.37], [-11.3, -0.46, 16.33], [-9.05, -2.98, 17.53], [-11.3, -4.96, 18.18], [-15.9, -1.28, 30.72], [-13.15, -2.93, 30.89], [-13.15, -2.93, 27.55], [-15.9, -1.29, 27.53], [-15.9, -1.29, 24.23], [-13.16, -2.92, 24.27], [-13.16, -2.91, 20.99], [-15.9, -1.28, 20.91], [-8.79, 5.29, 30.72], [-6.04, 3.64, 30.89], [-6.04, 3.64, 27.55], [-8.79, 5.28, 27.53], [-8.79, 5.29, 24.25], [-6.05, 3.65, 24.28], [-6.08, 3.66, 21.01], [-8.81, 5.31, 20.99], [-3.29, 2.0, 30.72], [-0.55, 0.36, 30.89], [-0.55, 0.35, 27.55], [-3.3, 2.0, 27.53], [-3.3, 2.0, 24.28], [-0.55, 0.36, 24.24], [-0.52, 0.35, 20.95], [-3.26, 1.98, 21.06], [-6.2, -3.47, 30.72], [-10.24, 2.55, 30.89], [-10.24, 2.54, 27.55], [-6.2, -3.48, 27.53], [-6.21, -3.47, 24.32], [-10.24, 2.55, 24.32], [-10.27, 2.55, 21.12], [-6.23, -3.45, 21.14], [-7.49, 0.91, 30.72], [-4.75, -0.74, 30.89], [-4.75, -0.74, 27.55], [-7.5, 0.9, 27.53], [-7.49, 0.9, 24.24], [-4.75, -0.73, 24.25], [-4.75, -0.74, 20.96], [-7.47, 0.9, 20.94], [-10.4, -4.57, 30.72], [-14.44, 1.45, 30.89], [-14.44, 1.45, 27.55], [-10.4, -4.57, 27.53], [-10.42, -4.57, 24.33], [-14.44, 1.45, 24.32], [-14.43, 1.43, 21.1], [-10.38, -4.55, 21.17], [-11.7, -0.19, 30.72], [-8.95, -1.83, 30.89], [-8.95, -1.84, 27.55], [-11.7, -0.19, 27.53], [-11.69, -0.2, 24.25], [-8.96, -1.83, 24.27], [-8.95, -1.8, 20.99], [-11.69, -0.18, 20.89]], "relaxed_positions_A": [[-6.79, -4.13, 7.51], [-11.32, 1.68, 8.34], [-4.53, -0.91, 9.45], [-6.8, -2.79, 10.22], [-11.32, 2.37, 11.4], [-13.58, 0.45, 12.17], [-6.83, -1.88, 13.68], [-11.35, 3.96, 14.65], [-13.57, 1.42, 15.37], [-6.84, -0.46, 16.35], [-4.59, -2.85, 17.66], [-13.62, 2.78, 18.1], [-9.06, 3.53, 7.51], [-6.79, 1.68, 8.34], [-6.8, 6.76, 9.45], [-9.06, 4.88, 10.22], [-6.79, 2.37, 11.4], [-9.05, 0.45, 12.17], [-9.06, 5.74, 13.66], [-6.78, 3.92, 14.62], [-9.09, 1.41, 15.42], [-2.26, -0.44, 16.3], [-6.81, 4.9, 17.59], [-9.02, 2.87, 18.09], [-4.53, 3.53, 7.51], [-2.27, 1.68, 8.34], [-13.58, -0.91, 9.45], [-4.53, 4.88, 10.22], [-2.27, 2.37, 11.4], [-4.53, 0.45, 12.17], [-15.83, -1.9, 13.69], [-13.57, -3.76, 14.59], [-4.58, 1.36, 15.39], [-15.84, -0.4, 16.33], [-13.6, -2.87, 17.59], [-4.53, 2.8, 18.1], [-11.32, -4.13, 7.51], [-9.06, -5.98, 8.34], [-9.06, -0.91, 9.45], [-11.32, -2.79, 10.22], [-9.05, -5.3, 11.4], [-11.32, -7.22, 12.17], [-11.33, -1.86, 13.7], [-9.09, -3.73, 14.62], [-11.31, -6.28, 15.32], [-11.35, -0.42, 16.38], [-9.15, -2.96, 17.64], [-11.41, -4.99, 18.14], [-15.87, -1.26, 30.59], [-13.12, -2.91, 30.76], [-13.12, -2.91, 27.42], [-15.87, -1.27, 27.4], [-15.87, -1.27, 24.18], [-13.13, -2.91, 24.22], [-13.12, -2.9, 21.05], [-15.85, -1.25, 20.88], [-8.76, 5.31, 30.59], [-6.01, 3.67, 30.76], [-6.01, 3.66, 27.42], [-8.76, 5.3, 27.4], [-8.76, 5.3, 24.21], [-6.01, 3.66, 24.22], [-6.04, 3.68, 21.05], [-8.76, 5.32, 20.97], [-3.27, 2.02, 30.59], [-0.52, 0.38, 30.76], [-0.52, 0.37, 27.42], [-3.27, 2.02, 27.4], [-3.27, 2.02, 24.22], [-0.52, 0.37, 24.22], [-0.48, 0.38, 21.08], [-3.2, 1.98, 21.02], [-6.17, -3.45, 30.59], [-10.21, 2.57, 30.76], [-10.21, 2.56, 27.42], [-6.17, -3.46, 27.4], [-6.18, -3.46, 24.25], [-10.21, 2.56, 24.26], [-10.21, 2.56, 21.15], [-6.16, -3.44, 21.08], [-7.47, 0.93, 30.59], [-4.72, -0.71, 30.76], [-4.72, -0.72, 27.42], [-7.47, 0.92, 27.4], [-7.47, 0.92, 24.19], [-4.72, -0.72, 24.22], [-4.71, -0.73, 21.08], [-7.42, 0.91, 20.92], [-10.37, -4.55, 30.59], [-14.41, 1.48, 30.76], [-14.41, 1.47, 27.42], [-10.38, -4.55, 27.4], [-10.39, -4.55, 24.26], [-14.41, 1.47, 24.26], [-14.37, 1.45, 21.14], [-10.3, -4.53, 21.12], [-11.67, -0.17, 30.59], [-8.92, -1.81, 30.76], [-8.92, -1.82, 27.42], [-11.67, -0.17, 27.4], [-11.67, -0.18, 24.19], [-8.93, -1.81, 24.23], [-8.9, -1.79, 21.08], [-11.64, -0.18, 20.87]], "largest_force_eV_per_A": 0.021}, "notes_on_the_results": {"warnings": ["Bi has few states at its Fermi level, which its faces, strain or doping can therefore move, and it's calculated without spin–orbit coupling.", "NdSb has few states at its Fermi level, which its faces, strain or doping can therefore move, and it's calculated without spin–orbit coupling."]}, "run_times": ["structure search with the learned potential PET-MAD and D3 (104 atoms): 151 s on 16 vCPUs (AMD EPYC).", "r²SCAN+rVV10 relaxation of a slab in our DFT code, 3 runs (48 to 104 atoms): 39 to 501 s each on 16 vCPUs (AMD EPYC, Intel Xeon).", "r²SCAN+rVV10 single point of a slab in our DFT code (104 atoms): 414 s on 60 vCPUs (AMD EPYC).", "r²SCAN+rVV10 single point of a slab in our DFT code, 2 runs (48 to 56 atoms): 44 to 91 s each on 16 vCPUs (AMD EPYC)."]}